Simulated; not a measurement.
{"formula": "K3CoRh2Se6", "space_group": "C2/m", "property": "refractive index and optical absorption", "method": {"name": "r²SCAN by independent particles, moved to HSE06's gap, without excitons, local fields, phonons or spin–orbit coupling", "program": "dft", "known_error": "In our tests on 54 crystals with direct gaps over 1.2 eV, it missed the refractive index measured below the gap by 3% on average, while Abbe numbers were about a quarter too high, and absorption near the edge was often only half the measured."}, "notes": ["The onsets share the error of HSE06's gap. In our tests on eight compounds of Cr, Fe, Co or Ni without moments, HSE06's gap was always wider than the measured one, by 0.5 to 2.3 eV, about as much as it lay above plain r²SCAN's.", "Coordinates of k are in the reciprocal axes of the conventional cell."], "caution": "Some of these results are doubtful; see the notes after them.", "values": {"refractive_index_at_long_wavelengths": 3.03, "electronic_permittivity": 9.27, "refractive_index_at_589_nm": 4.06, "refractive_index_at_589_nm_by_polarisation": {"perpendicular to the ab plane": 3.18, "along b": 4.5, "along a": 4.51}, "birefringence_at_long_wavelengths": 0.643, "birefringence_at_589_nm": 1.327, "abbe_number": null, "onset_of_direct_absorption_at_1_per_μm_eV": 1.97, "onset_above_band_gap_eV": 0.23, "onset_of_direct_absorption_at_10_per_μm_eV": 2.21, "direct_absorption_at_589_nm_per_μm": 5.1, "efficiency_of_an_ideal_solar_cell_0.5_μm_thick_by_direct_absorption_percent": 20.0}, "structure": {"cell": {"a": 6.573, "b": 11.385, "c": 7.488, "beta": 107.01}, "sites": [["K", "2a", 0, 0, 0], ["K", "4g", 0, 0.3299, 0], ["Co", "2d", 0, 0.5, 0.5], ["Rh", "4h", 0, 0.1666, 0.5], ["Se", "4i", 0.2317, 0, 0.6698], ["Se", "8j", 0.2186, 0.3376, 0.6686]], "relaxed_in": "r²SCAN", "starting_structure": "a calculated one from the Alexandria database"}, "ground_state": {"method": "r²SCAN", "program": "dft", "energy_above_hull_meV_per_atom": 37, "magnetic_order": "none"}, "notes_on_the_results": {"notes": ["Every transition is moved up by 0.75 eV, which makes the least direct gap 1.96 eV, as in HSE06. The band gap in HSE06 is 1.75 eV, and without phonons nothing is absorbed between the two.", "The transition across r²SCAN's least direct gap, at a point near k = (0.47, 0, −0.43), is weak: its Kane energy 2|p|²/m is 0.31 eV, as a mean over polarisations. The first transition at that point whose mean Kane energy is 1 eV or more lies 0.42 eV higher.", "The polarisations' onsets lie close together: their spread, from where one reaches 1 per μm to where all do, is 0.06 eV.", "Up to 9 eV, the mean ε₂, smoothed by 0.1 eV, has peaks of 14 at 2.8 eV, 14 at 3.3 eV, 7.6 at 4.7 eV and 6.3 at 6.8 eV.", "Light of 589 nm lies above the direct gap, so the index there is the real part of a complex one, which we haven't tested and which can change fast with the wavelength. The mean index rises by 0.2470 from 656 to 486 nm, for an Abbe number of 12.4, which doesn't count, since the crystal absorbs at or near those wavelengths.", "The mean indices, the absorption, its onsets and the efficiency are from n and k averaged over the three principal polarisations, whose permittivities are the eigenvalues of the complex tensor. The electronic permittivity is the mean of those eigenvalues in the static limit, and so needn't be the mean index squared. At 589 nm the three polarisations have indices of 3.18, 4.50 and 4.51, and coefficients 4πk/λ of 9.8, 2.6 and 2.8 per μm. Where the polarisations differ much, a real film or powder can be far from their mean, depending on its grains' size and orientation.", "Sunlight (AM1.5G) offers 21.2 mA/cm² above the band gap of 1.75 eV, of which a film 500 nm thick on a mirror, with no reflection at its front, absorbs 15.1 by direct transitions. With only the radiative loss of a perfect absorber with that gap, a film's efficiency would be 20.0%.", "If this gap lies between the filled and the empty d levels of Co, HSE06 may overstate it, since in pyrite it sets such levels over 1 eV farther apart than GW does (Zhang and Jiang, 2021, Front. Chem. 9, 747972). The onsets would then be too high, and the index too low.", "The remaining notes are on the crystal's structure and ground state.", "At its size, the gap in r²SCAN is typically 20 to 40% too narrow, by our tests, and can be under half the real one."]}, "run_times": {"this_property": ["HSE06 single point with band energies (12 atoms, 63 k-points, bands at 11 k-points): 20 s on 16 vCPUs (AMD EPYC).", "r²SCAN single point with independent-particle optics (12 atoms, 63 k-points, 153 bands, k·p interpolation between the k-points): 2.5 min on 4 vCPUs (Intel Xeon).", "r²SCAN single point with independent-particle optics (12 atoms, 63 k-points, 1 k-point for the optics, 33 empty bands): 42 s on 4 vCPUs (Intel Xeon).", "Together these used 18 vCPU-minutes."]}}